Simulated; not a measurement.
{"formula": "SrCoSbO5", "space_group": "C2/c", "property": "electric field gradients and quadrupole couplings", "method": {"name": "r²SCAN+U (U = 2.3 eV on Co)", "program": "dft", "known_error": "In our tests on 74 crystals, none a known magnet or with a U, 83 quadrupole couplings lay typically 10% from the measured ones, but small ones can be far off, and in four salts with nearly degenerate d orbitals Fe's Mössbauer splittings were mostly 1.6 to 3 times too large."}, "notes": ["The gradients are for atoms at rest. Vzz is the tensor's principal value of largest size. A coupling is the size of eQVzz/h, for the isotope's tabulated quadrupole moment Q (Stone, IAEA, INDC(NDS)-0833, 2021). A site's number counts its element's sites in the structure's order.", "Spin–orbit coupling is left out, which can move the gradients at and beside Sb. In our tests it moved some heavy elements' by next to nothing, and Bi's in Bi₂Se₃ by over half.", "The gradients are those of the magnetic state, whose order, uneven filling of the orbitals or slight distortion can give a site a gradient or an asymmetry that the structure's symmetry forbids. Where it makes a site's atoms differ, the largest is given. An NQR line leaves out the hyperfine field of that order, which would split it.", "The remaining notes are on the crystal's structure and ground state.", "In our tests on oxides, the gap in r²SCAN with a U missed measured ones by 0.5 eV on average, and was about as often too wide as too narrow.", "r²SCAN+U can choose the wrong magnetic order, or give one to a crystal that really has none."], "caution": "The crystal's structure or ground state is in some doubt; see the notes after the results.", "values": {"sites": {"Sr": {"Vzz_1e21_V_per_m2": 12.3, "asymmetry": 0.01, "isotope": "87Sr", "quadrupole_coupling_size_MHz": 90.7, "highest_NQR_line_MHz": 15.1}, "Co": {"Vzz_1e21_V_per_m2": -15.0, "asymmetry": 0.43, "isotope": "59Co", "quadrupole_coupling_size_MHz": 153, "highest_NQR_line_MHz": 32.1}, "Sb": {"Vzz_1e21_V_per_m2": 2.14, "asymmetry": 0.31, "Vzz_axis": "at 78° to its shortest bond (to O)", "isotope": "121Sb", "quadrupole_coupling_size_MHz": 28.1, "highest_NQR_line_MHz": 8.27}, "O1": {"Vzz_1e21_V_per_m2": 11.4, "asymmetry": 0.48, "isotope": "17O", "quadrupole_coupling_size_MHz": 7.08, "highest_NQR_line_MHz": 2.04}, "O2": {"Vzz_1e21_V_per_m2": 8.39, "asymmetry": 0.26, "isotope": "17O", "quadrupole_coupling_size_MHz": 5.19, "highest_NQR_line_MHz": 1.54}, "O3": {"Vzz_1e21_V_per_m2": 8.73, "asymmetry": 0.05, "isotope": "17O", "quadrupole_coupling_size_MHz": 5.41, "highest_NQR_line_MHz": 1.62}}}, "structure": {"cell": {"a": 6.695, "b": 9.399, "c": 7.34, "beta": 111.77}, "sites": [["Sr", "4e", 0, 0.334, 0.25], ["Co", "4e", 0, 0.6823, 0.25], ["Sb", "4a", 0, 0, 0], ["O", "4e", 0, 0.0721, 0.25], ["O", "8f", 0.0955, 0.1951, 0.5988], ["O", "8f", 0.1908, 0.4426, 0.9256]], "relaxed_in": "r²SCAN+U (U = 2.3 eV on Co)", "starting_structure": "a calculated one from the Alexandria database"}, "ground_state": {"method": "r²SCAN+U", "program": "dft", "energy_above_hull_meV_per_atom": 57, "magnetic_order": "antiferromagnetic"}, "notes_on_the_results": {"notes": ["By Löwdin's projections, Sb's p orbital along the axis of Vzz holds 0.58 electrons, and the two across it 0.58 each on average. These counts move charge from anions to cations, so they compare only between sites with like neighbours, and to about 0.03 electron. In our tests an imbalance of under 0.2 electron followed the gradient poorly.", "The remaining notes are on the crystal's structure and ground state.", "The electrons with a U may settle in several states, and this is the lowest that a search found in this cell."]}, "run_times": {"this_property": ["r²SCAN+U single point with electric field gradients (32 atoms, 96 k-points, spin-polarised): 40 s on 16 vCPUs (AMD EPYC).", "r²SCAN+U single point (32 atoms, 96 k-points, spin-polarised): 54 s on 16 vCPUs (AMD EPYC).", "Together these used 25 vCPU-minutes."]}}